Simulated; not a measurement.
{"formula": "KAuI6", "space_group": "P-1", "property": "band gap", "method": {"name": "HSE06, without phonons or spin–orbit coupling, but for the values that name the coupling", "program": "dft", "known_error": "In our one test on a compound with trivalent Cu, Ag or Au, the mixed-valent AgO, HSE06's gap was a few tenths of an eV narrower than the measured one, though it often overstates other metals' gaps between d levels."}, "notes": ["HSE06's band edges were sought on its k-mesh, at points where the ground state's bands lie at or near their edges, and where its own levels pointed to a narrower gap. So a place that symmetry doesn't fix is usually taken from those bands, and is only rough.", "The change that spin–orbit coupling makes to the gap is from HSE06 made self-consistent with it.", "Coordinates of k are in the reciprocal axes of the conventional cell."], "caution": "The crystal's structure or ground state is in some doubt; see the notes after the results.", "values": {"band_gap_eV": 1.37, "gap_type": "indirect", "valence_top_at": "zone-boundary point k = (0.5, −0.5, 0)", "conduction_bottom_at": "near k = (−0.09, 0.37, 0.44)", "least_direct_gap_eV": 1.65, "least_direct_gap_at": "zone-boundary point k = (0, 0.5, −0.5)", "band_gap_with_spin_orbit_eV": 1.22, "least_direct_gap_with_spin_orbit_eV": 1.54}, "structure": {"cell": {"a": 5.605, "b": 8.042, "c": 7.585, "alpha": 97.65, "beta": 105.49, "gamma": 94.06}, "sites": [["K", "1a", 0, 0, 0], ["Au", "1e", 0.5, 0.5, 0], ["I", "2i", 0.2147, 0.1161, 0.5729], ["I", "2i", 0.2588, 0.6291, 0.2346], ["I", "2i", 0.4077, 0.7542, 0.8116]], "relaxed_in": "r²SCAN+rVV10", "starting_structure": "a calculated one from the Alexandria database"}, "ground_state": {"method": "r²SCAN+rVV10", "program": "dft", "energy_above_hull_meV_per_atom": 10, "band_gap_eV": 0.84, "band_gap_with_spin_orbit_eV": 0.73, "magnetic_order": "none"}, "notes_on_the_results": {"notes": ["In hindsight, the test on AgO probably shows no error of HSE06's.", "The remaining notes are on the crystal's structure and ground state.", "The crystal's relaxation moved far from the starting structure."]}, "run_times": {"this_property": ["HSE06 single point with band energies (8 atoms, 60 k-points, bands at 9 k-points): 20 s on 32 vCPUs (Intel Xeon).", "HSE06 single point with band energies (8 atoms, 12 k-points, bands at 5 k-points): 19 s on 16 vCPUs (Intel Xeon).", "HSE06+SOC single point with band energies (8 atoms, 12 k-points, bands at 5 k-points): 2.3 min on 16 vCPUs (Intel Xeon).", "Together these used 53 vCPU-minutes."]}}